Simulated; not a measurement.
{"formula": "KSrVCl6", "space_group": "P-31c", "property": "refractive index and optical absorption", "method": {"name": "r²SCAN+U+rVV10 by independent particles, moved to HSE06's gap, without excitons, local fields, phonons or spin–orbit coupling", "program": "dft", "known_error": "We have no test on magnets, and in our tests on 54 other crystals with direct gaps over 1.2 eV, it missed the refractive index measured below the gap by 3% on average."}, "notes": ["In a magnet one shift for all transitions is crude, and those within an ion's own shell, which colour many such crystals, are missing.", "The onsets share the error of HSE06's gap. In our tests on 44 magnetic insulators of 3d metals, HSE06 missed the measured gap, mostly an edge of absorption, by 0.7 eV on average, and was usually too wide.", "The remaining notes are on the crystal's structure and ground state.", "In our tests on five chlorides and bromides, the gap in r²SCAN with a U was up to 1.5 eV too narrow.", "r²SCAN+U+rVV10 can choose the wrong magnetic order, or give one to a crystal that really has none."], "caution": "The crystal's structure or ground state is in some doubt; see the notes after the results.", "structure": {"cell": {"a": 7.02, "c": 12.213}, "sites": [["K", "2b", 0, 0, 0], ["Sr", "2c", "1/3", "2/3", 0.25], ["V", "2d", "2/3", "1/3", 0.25], ["Cl", "12i", 0.0515, 0.3911, 0.636]], "relaxed_in": "r²SCAN+U+rVV10 (U = 1 eV on V)", "starting_structure": "a calculated one from the Alexandria database"}, "values": {"refractive_index_at_long_wavelengths": 1.68, "electronic_permittivity": 2.83, "refractive_index_at_589_nm": 1.71, "refractive_index_at_589_nm_by_polarisation": {"across c": 1.72, "along c": 1.7}, "birefringence_at_long_wavelengths": 0.021, "birefringence_at_589_nm": 0.021, "abbe_number": 29, "onset_of_direct_absorption_at_1_per_μm_eV": 3.18, "onset_above_band_gap_eV": 0.11, "onset_of_direct_absorption_at_10_per_μm_eV": 4.58, "direct_absorption_at_589_nm_per_μm": 0, "efficiency_of_an_ideal_solar_cell_0.5_μm_thick_by_direct_absorption_percent": 0.8}, "ground_state": {"method": "r²SCAN+U+rVV10", "program": "dft", "energy_above_hull_meV_per_atom": 49, "magnetic_order": "ferromagnetic", "kind_of_order_is_decided_in_this_method": false}, "notes_on_the_results": {"notes": ["Every transition is moved up by 1.48 eV, which makes the least direct gap 3.14 eV, as in HSE06. The band gap in HSE06 is 3.07 eV, and without phonons nothing is absorbed between the two.", "The transition across r²SCAN+U+rVV10's least direct gap, at Γ, is forbidden or nearly so: its Kane energy 2|p|²/m is under 0.01 eV. The first transition at that point whose mean Kane energy is 1 eV or more lies 2.88 eV higher.", "The polarisations' onsets lie close together: their spread, from where one reaches 1 per μm to where all do, is 0.02 eV.", "Up to 10 eV, the mean ε₂, smoothed by 0.1 eV, has 5 peaks, of which the lowest in energy and the most prominent are 0.71 at 4.7 eV, 2.0 at 6.2 eV, 2.8 at 7.6 eV and 2.2 at 8.6 eV.", "Sunlight (AM1.5G) offers 1.5 mA/cm² above the band gap of 3.07 eV, of which a film 500 nm thick on a mirror, with no reflection at its front, absorbs 0.3 by direct transitions. With only the radiative loss of a perfect absorber with that gap, a film's efficiency would be 0.8%.", "The remaining notes are on the crystal's structure and ground state.", "The magnetic order is undecided, since the lowest states are too close to rank with confidence. The spins lie 7.0 Å or more apart and hardly couple, so they would be paramagnetic at all but the lowest temperatures.", "The gap depends on the order: in r²SCAN+U+rVV10 and on the same k-points, another state, with opposed spins and no net moment, has a gap that is 0.09 eV wider."]}, "run_times": {"this_property": ["HSE06 single point with band energies (18 atoms, 18 k-points, bands at 2 k-points, spin-polarised): 62 s on 16 vCPUs (Intel Xeon).", "r²SCAN+U+rVV10 single point with independent-particle optics (18 atoms, 108 k-points, 188 bands, k·p interpolation between the k-points, spin-polarised): 27 s on 16 vCPUs (AMD EPYC).", "r²SCAN+U+rVV10 single point with independent-particle optics (18 atoms, 108 k-points, 1 k-point for the optics, 54 empty bands, spin-polarised): 51 s on 16 vCPUs (Intel Xeon).", "Together these used 37 vCPU-minutes."]}}